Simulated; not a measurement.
{"formula": "BaSb2Xe5F22", "space_group": "Fmmm", "property": "dielectric response", "method": {"name": "r²SCAN perturbation theory, at 0 K", "program": "dft", "known_error": "In our tests against measurements, in r²SCAN, electronic permittivities of main-group and closed-shell compounds were typically 4% too high (65 crystals), and static ones under 20 were 4% off (85, mostly measured at room temperature)."}, "notes": ["The indices and the reflectance, at normal incidence, hold well below the gap and above the vibrations, and the polarisability is by Clausius and Mossotti's relation. A single permittivity is a mean over directions, and the single index and the reflectance follow from the mean electronic permittivity. The principal indices are listed lowest first, and the birefringence is their spread.", "Tensors have x along a and y in the plane of a and b, and a Born tensor is that of the atom at its site's listed position, with a row for each direction of the field. An element's sites are numbered in the structure's order.", "The listed frequencies are harmonic, at Γ and transverse, with each degenerate set given once. Stability away from Γ wasn't calculated.", "The values leave out spin–orbit coupling.", "The remaining notes are on the crystal's structure and ground state.", "The gap of a halide in r²SCAN is typically 25 to 35% too narrow, by our tests."], "caution": "Some of these results are doubtful; see the notes after them.", "structure": {"cell": {"a": 12.271, "b": 13.779, "c": 13.706}, "sites": [["Ba", "4a", 0, 0, 0], ["Sb", "8d", 0.25, 0, 0.25], ["Xe", "4b", 0, 0, 0.5], ["Xe", "8c", 0, 0.25, 0.25], ["Xe", "8e", 0.25, 0.25, 0], ["F", "8h", 0, 0.3544, 0], ["F", "16m", 0, 0.1787, 0.1215], ["F", "16n", 0.1227, 0, 0.1704], ["F", "16o", 0.1838, 0.1162, 0], ["F", "32p", 0.1857, 0.0971, 0.3284]], "relaxed_in": "r²SCAN", "starting_structure": "a measured one from the Crystallography Open Database"}, "values": {"static_permittivity": 5.75, "electronic_permittivity": 2.25, "ionic_permittivity": 3.49, "refractive_index": 1.5, "principal_refractive_indices": [1.444, 1.497, 1.559], "birefringence": 0.115, "reflectance_below_the_gap": 0.04, "electronic_polarisability_Å3_per_formula_unit": 40.7, "static_permittivity_tensor": [[4.61, 0, 0], [0, 7.38, 0], [0, 0, 5.24]], "electronic_permittivity_tensor": [[2.09, 0, 0], [0, 2.43, 0], [0, 0, 2.24]], "born_charges_e": [{"site": "Ba", "mean": 3.26, "tensor": [[3.19, 0, 0], [0, 3.39, 0], [0, 0, 3.2]]}, {"site": "Sb", "mean": 4.06, "tensor": [[4.07, 0, -0.15], [0, 4.09, 0], [-0.09, 0, 4.0]]}, {"site": "Xe1", "mean": 1.8, "tensor": [[1.0, 0, 0], [0, 3.42, 0], [0, 0, 0.99]]}, {"site": "Xe2", "mean": 1.92, "tensor": [[1.04, 0, 0], [0, 1.63, 0.75], [0, 1.08, 3.09]]}, {"site": "Xe3", "mean": 2.06, "tensor": [[1.58, 1.02, 0], [0.73, 3.43, 0], [0, 0, 1.17]]}, {"site": "F1", "mean": -0.9, "tensor": [[-0.53, 0, 0], [0, -1.7, 0], [0, 0, -0.48]]}, {"site": "F2", "mean": -1.0, "tensor": [[-0.49, 0, 0], [0, -0.87, -0.54], [0, -0.75, -1.64]]}, {"site": "F3", "mean": -0.98, "tensor": [[-1.17, 0, -0.43], [0, -0.73, 0], [-0.41, 0, -1.04]]}, {"site": "F4", "mean": -1.08, "tensor": [[-0.91, -0.72, 0], [-0.73, -1.83, 0], [0, 0, -0.51]]}, {"site": "F5", "mean": -0.88, "tensor": [[-0.78, 0.2, 0.16], [0.18, -1.0, -0.26], [0.16, -0.26, -0.87]]}], "infrared_active_frequencies_cm-1": [17, 18, 31, 34, 34, 38, 38, 51, 53, 59, 67, 68, 69, 74, 77, 86, 102, 106, 172, 173, 176, 183, 201, 205, 215, 219, 222, 224, 227, 230, 270, 274, 277, 283, 293, 461, 481, 491, 500, 526, 615, 627, 651, 651, 652], "permittivity_that_each_adds": [0.11, 0.0, 0.11, 0.19, 0.5, 0.06, 0.0, 0.2, 0.16, 0.04, 0.01, 0.01, 0.1, 0.19, 0.0, 0.25, 0.3, 0.22, 0.03, 0.0, 0.01, 0.0, 0.12, 0.05, 0.03, 0.1, 0.06, 0.0, 0.02, 0.01, 0.01, 0.09, 0.03, 0.05, 0.0, 0.06, 0.08, 0.02, 0.03, 0.08, 0.04, 0.03, 0.01, 0.02, 0.04], "other_optical_frequencies_cm-1": [17, 24, 31, 40, 46, 49, 57, 68, 77, 79, 82, 86, 88, 112, 121, 127, 128, 132, 135, 169, 181, 203, 234, 268, 272, 272, 273, 276, 277, 279, 493, 495, 501, 502, 506, 550, 571, 571, 573, 633, 633, 652], "highest_polar_longitudinal_frequency_cm-1": 674}, "ground_state": {"method": "r²SCAN", "program": "dft", "energy_above_hull_meV_per_atom": 0, "magnetic_order": "none"}, "notes_on_the_results": {"notes": ["Of the 3.49 that the ions add to the mean permittivity, 0.50 comes from the vibration at 34 cm⁻¹ (kinetic energy 53% Xe, 32% Ba and 14% F) and 0.30 from that at 102 cm⁻¹ (42% Ba, 28% F and 21% Sb). The lowest vibration that adds 0.1 or more is at 17 cm⁻¹ (71% Xe and 25% F), and adds 0.11. The polar vibrations' mean frequency, weighted by what each adds and taken over inverse squares, is 50 cm⁻¹.", "The lowest optical vibration's kinetic energy is 100% F, and the highest one's 77% F and 23% Sb.", "The lowest frequency is too near zero to tell whether the crystal would distort, since for such a vibration a real one under 20 cm⁻¹ can't be told from an imaginary one.", "The structure's symmetry forbids piezoelectricity."]}, "run_times": {"this_property": ["r²SCAN DFPT Γ-point phonons, permittivity and Born charges with their ground state (30 atoms, 16 k-points, further k-points of its own for the field's response): 2.6 min on 16 vCPUs (Intel Xeon)."]}}